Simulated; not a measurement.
{"formula": "Cs3Ca4F12", "space_group": "Im-3m", "property": "magnetic ground state among collinear orders", "method": {"name": "r²SCAN", "program": "dft", "known_error": "On oxides and halides that come out as metals without a U in our tests, it told rightly whether a magnet has a net moment or is an antiferromagnet in 25 of 44, and gave moments to 32 of 38 that have no magnetic order. Its competing phases and elements may have used any of our builds. Put on one zero, their energies agreed within 0.13 meV per atom in nine of ten, but about one magnetic run in fifty ended in another state."}, "notes": ["The moments are spins alone, and a site's is that within a sphere whose radius is about 0.4 of its atom's shortest bond.", "r²SCAN can give a metal moments that are too large, or that the real one lacks, and can choose the wrong order."], "caution": "Some of these results are doubtful; see the notes after them.", "structure": {"cell": {"a": 9.037}, "sites": [["Cs", "6b", 0, 0.5, 0.5], ["Ca", "8c", 0.25, 0.25, 0.25], ["F", "24h", 0, 0.258, 0.258]], "relaxed_in": "r²SCAN", "starting_structure": "a calculated one from the Alexandria database"}, "values": {"magnetic_order": "ferromagnetic", "kind_of_order_is_decided_in_this_method": false, "net_moment_μB_per_formula_unit": 1.0, "magnetisation_T": 0.032, "site_moments_μB": {"F": 0.08}, "spin_polarisation_at_fermi_level_percent": -100, "whole_band_gap_of_the_insulating_spin_eV": 8.15, "list_of_orders": [{"order": "parallel spins", "energy_meV_per_magnetic_atom": 0}, {"order": "no moments", "energy_meV_per_magnetic_atom": 4.1}]}, "ground_state": {"method": "r²SCAN", "program": "dft", "energy_above_hull_meV_per_atom": 80}, "notes_on_the_results": {"notes": ["By their coarse meshes of k-points, the list's energies can be several meV off.", "The polarisation is averaged over about 0.1 eV, and is negative since it favours the minority spin.", "The magnetic order is undecided, since a rougher run with opposed spins, which are slight within the atomic spheres, ended near or below parallel spins and wasn't followed up. The values are for the lowest of the other states.", "No state is clearly lower than this one, of those found from eight collinear starts. The list's distances and energies, per F, are from rougher runs with fewer k-points, on the structure relaxed from parallel spins. With the full k-points, and relaxed only where that promised a gain, the best other state lies 4.1 meV per F higher. One rougher run, whose opposed spins are slight within the atomic spheres, ended 3.8 meV per F above parallel spins, and isn't counted among the other states. So parallel spins may lead by less or not at all.", "It is a half-metal, with its gap in the majority spin. The crystal's carriers and moments are those of holes in its anions' p bands. A functional without exact exchange spreads such holes too far, and so can a hybrid on the same symmetric structure. A real crystal would probably trap them, on single anions or in bonds between two, and not be a magnetic metal."]}}